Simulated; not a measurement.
{"formula": "V3OF11", "space_group": "P2_1", "property": "altermagnetism and spin splitting", "method": {"name": "r²SCAN+U+rVV10 (U = 1 eV on V)", "program": "dft", "known_error": "Its classing of a given order agreed with a second analysis for all 137 antiferromagnets in our tests, and r²SCAN overstated the largest splitting by 40% in the one metal that we set against photoemission (Yang et al., arXiv:2405.12575)."}, "notes": ["These values belong to the calculated collinear order, which may well not be the real one, and another order would have others.", "The remaining notes are on the crystal's structure and ground state.", "In our tests on five chlorides and bromides, the gap in r²SCAN with a U was up to 1.5 eV too narrow. We have tested no fluoride, whose gap may be several eV too narrow.", "r²SCAN+U+rVV10 can choose the wrong magnetic order, or give one to a crystal that really has none.", "A U can give moments to a compound with one d electron that really has none, as it does the metal SrVO₃, and VO₂, whose ions really pair."], "caution": "The crystal's structure or ground state is in some doubt; see the notes after the results.", "values": {"is_altermagnet": true, "largest_spin_moment_within_a_sphere_μB": 0.75, "wave_type": "d", "mean_splitting_in_the_top_1_eV_of_filled_states_eV": 0.027, "mean_splitting_in_the_bottom_1_eV_of_empty_states_eV": 0.023, "largest_splitting_in_those_filled_states_eV": 0.103, "is_clearly_below_other_sorts_of_order": false, "best_other_order_less_best_altermagnet_meV_per_magnetic_atom": null}, "structure": {"cell": {"a": 5.346, "b": 4.957, "c": 13.858, "beta": 98.51}, "sites": [["V", "2a", 0.0287, 0, 0.1619], ["V", "2a", 0.25, 0.4674, 0.5001], ["V", "2a", 0.4418, 0.986, 0.8317], ["O", "2a", 0.2281, 0.6666, 0.8677], ["F", "2a", 0.0675, 0.8424, 0.0531], ["F", "2a", 0.0664, 0.7767, 0.5344], ["F", "2a", 0.1123, 0.0848, 0.2836], ["F", "2a", 0.1197, 0.1803, 0.7987], ["F", "2a", 0.2266, 0.582, 0.3813], ["F", "2a", 0.2509, 0.2829, 0.1326], ["F", "2a", 0.2694, 0.3404, 0.6171], ["F", "2a", 0.3878, 0.7816, 0.2016], ["F", "2a", 0.3921, 0.8401, 0.7172], ["F", "2a", 0.4364, 0.1561, 0.4657], ["F", "2a", 0.4398, 0.0795, 0.9518]], "relaxed_in": "r²SCAN+U+rVV10 (U = 1 eV on V)", "starting_structure": "a calculated one from the Materials Project"}, "ground_state": {"method": "r²SCAN+U+rVV10", "program": "dft", "energy_above_hull_meV_per_atom": 13, "magnetic_order": "antiferromagnetic", "kind_of_order_is_decided_in_this_method": false}, "notes_on_the_results": {"notes": ["In the calculated order, spins are opposed in all of the V2–V2 pairs at 3.65 Å and in none at 4.96 Å. An element's sites are numbered as they come in the structure. The real crystal's pattern can be another.", "It is an altermagnet, of d-wave type. No translation or inversion takes one spin's atoms to the other's, but a twofold screw rotation does. So the two spins' bands are split, with a sign that changes across two surfaces through Γ. Of the orders that were searched, the best that isn't an altermagnet came out no higher than it. That compares the best order of each sort on the structure and k-points of the search's rougher runs, and so leaves out what each gains by relaxing. An order that alternates from cell to cell is no altermagnet. For each of the 7 distinct ways to double the cell, the one that is most like this order was also run, with no atom moved from this order's own relaxed structure. The lowest of those, which alternates across the (001) planes, lies within 0.5 meV per magnetic atom of it, which is too close to rank.", "The splittings leave out spin–orbit coupling, and are between each band and the same band of the other spin at its k-point. A mean splitting is over a mesh of 251 k-points that is skewed to keep off the planes where symmetry allows no splitting. The largest splitting found in the top 1 eV of the filled states is 0.10 eV, between −0.18 and −0.07 eV from the valence top, at a point near k = (0.23, 0.25, 0.39). Bands are paired in order of energy, which understates a splitting where they cross. Here k is in the reciprocal axes of the conventional cell.", "The remaining notes are on the crystal's structure and ground state.", "Another structure of this formula, one from the Materials Project in space group Pc, lies 7 meV per atom below the crystal.", "The magnetic order is undecided, since the lowest states are too close to rank with confidence."]}, "run_times": {"this_property": ["r²SCAN+U+rVV10 single point with band energies (30 atoms, 112 k-points, bands at 125 k-points, spin-polarised): 2.8 min on 16 vCPUs (Intel Xeon).", "r²SCAN+U+rVV10 single point, 8 runs (spin-polarised): from 46 s to 1.9 min (both of those: 60 atoms, 32 k-points) on 16 vCPUs, summing to 9.7 min.", "Together these used 3.3 vCPU-hours."]}}